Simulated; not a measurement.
{"formula": "RbAsCl6", "space_group": "F-43m", "property": "electric field gradients and quadrupole couplings", "method": {"name": "r²SCAN+rVV10", "program": "dft", "known_error": "In our tests on 74 crystals, 83 quadrupole couplings of various elements lay typically 10% from the measured ones, and within 25% four times in five, though small ones can be far off."}, "notes": ["The gradients are for atoms at rest. Vzz is the tensor's principal value of largest size. A coupling is the size of eQVzz/h, for the isotope's tabulated quadrupole moment Q (Stone, IAEA, INDC(NDS)-0833, 2021)."], "caution": "The crystal's structure or ground state is in some doubt; see the notes after the results.", "values": {"sites": {"Rb": {"Vzz_1e21_V_per_m2": 0.0}, "As": {"Vzz_1e21_V_per_m2": 0.0}, "Cl": {"Vzz_1e21_V_per_m2": 29.9, "asymmetry": 0.13, "Vzz_axis": "along ⟨100⟩ (towards a neighbouring As)", "isotope": "35Cl", "quadrupole_coupling_size_MHz": 59.0, "highest_NQR_line_MHz": 29.6}}}, "structure": {"cell": {"a": 9.745}, "sites": [["Rb", "4a", 0, 0, 0], ["As", "4c", 0.25, 0.25, 0.25], ["Cl", "24g", 0.0177, 0.25, 0.25]], "relaxed_in": "r²SCAN+rVV10", "starting_structure": "a calculated one, made by putting other elements into a structure from the Materials Project or the Crystallography Open Database and relaxing it with the learned potential PET-OMat"}, "ground_state": {"method": "r²SCAN+rVV10", "program": "dft", "energy_above_hull_meV_per_atom": 23, "magnetic_order": "none"}, "notes_on_the_results": {"notes": ["Among the atoms of Cl, Vzz lies along 3 different directions.", "By Löwdin's projections, Cl's p orbital along the axis of Vzz holds 1.44 electrons, and the two across it 1.96 each on average. These counts move charge from anions to cations, so they compare only between sites with like neighbours, and to about 0.03 electron. In our tests such counts followed large changes of a gradient, but not always those of about 10%.", "The remaining notes are on the crystal's structure and ground state.", "The crystal lies 23 meV per atom above another structure of this formula, one built by analogy with a form of CsAsCl₆, in space group C2/c.", "At its size, the gap in r²SCAN+rVV10 is typically 20 to 40% too narrow, by our tests, and can be under half the real one."]}, "run_times": {"this_property": ["r²SCAN+rVV10 single point with electric field gradients (8 atoms, 6×6×6 k-mesh): 14 s on 4 vCPUs (Intel Xeon).", "r²SCAN+rVV10 single point (8 atoms, 6×6×6 k-mesh): 16 s on 4 vCPUs (Intel Xeon).", "Together these used 2.0 vCPU-minutes."]}}